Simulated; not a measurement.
{"formula": "Ge3As2Te6", "space_group": "R3m", "property": "lattice thermal conductivity", "of": {"temperature_K": 600}, "method": {"name": "the phonons' Boltzmann equation with three-phonon, four-phonon and isotope scattering but none by electrons, and wave-like tunnelling between branches, on forces from r²SCAN+rVV10", "program": "The DFT code, phono3py 4.13 and FourPhonon 1.3, with our own scripts for the force constants", "known_error": "In our tests near 300 K, some in PBEsol, crystals that were too anharmonic for this method or had imaginary modes came out at 0.3 to 4 times the measured value."}, "notes": ["The crystal is taken as perfectly ordered, and any mixing of its elements on one kind of site, as in a solid solution, would usually lower the conductivity, and greatly if their masses differ widely.", "An element's sites are numbered in the order in which the structure lists them.", "The supercells' electrons are smeared by 0.2 eV, which weakens any anomaly that comes from the Fermi surface.", "Wavevectors q are in the reciprocal axes of the conventional cell.", "The values leave out spin–orbit coupling."], "caution": "Some of these results are doubtful; see the notes after them.", "structure": {"cell": {"a": 4.1, "c": 62.439}, "sites": [["Ge", "3a", 0, 0, 0], ["Ge", "3a", 0, 0, 0.0969], ["Ge", "3a", 0, 0, 0.2733], ["As", "3a", 0, 0, 0.5476], ["As", "3a", 0, 0, 0.823], ["Te", "3a", 0, 0, 0.1855], ["Te", "3a", 0, 0, 0.3565], ["Te", "3a", 0, 0, 0.4644], ["Te", "3a", 0, 0, 0.6303], ["Te", "3a", 0, 0, 0.7403], ["Te", "3a", 0, 0, 0.9065]], "relaxed_in": "r²SCAN+rVV10", "starting_structure": "a calculated one from the Alexandria database"}, "values": {"conductivity_W_per_m_K": null}, "ground_state": {"method": "r²SCAN+rVV10", "program": "dft", "energy_above_hull_meV_per_atom": 21, "magnetic_order": "none"}, "notes_on_the_results": {"notes": ["The conductivity isn't settled, since at 600 K the calculated widths of its phonons are on average 15.8% of their frequencies, counting none as over 100%, and we trust this perturbation theory only up to 8%. Without four-phonon scattering, whose calculated rates are unsure once they are so high, the mean width would be 10.2%. The fitted force constants give no imaginary phonon.", "Much of the heat would pass by tunnelling between modes, which this method overestimates in a crystal of weakly bound layers, chains or molecules. The solution itself came to 0.56 W/(m K), as a mean over directions. That and the figures below may be far off, and count as no values. In our tests, crystals that were too anharmonic mostly came out at 0.4 to 0.9 times their measured conductivities, but CuI at 4 times. The force constants were fitted to the forces in 128 randomly displaced supercells, without the long-range forces of Born charges, which need a gap.", "By direction, the solution came to 0.67 W/(m K) in the plane of a and b, and 0.34 along c. The lowest isn't settled, since much of it is tunnelling between modes, which this method overestimates across weakly bound layers or chains.", "In r²SCAN+rVV10 the crystal has no gap, or one of under 0.1 eV. Heat that electrons carry, which is most of a good metal's, is left out, and so is their scattering of phonons. In our test, InAs, InSb and black phosphorus, whose calculated gaps are under 0.1 eV, came within 13% of their measured conductivities. Cu, TiC and θ-TaN came within 15% of the lattice's part in published calculations that have that scattering, but W was 4 times as high. Al was about 2 to 3.5 times as high as published even without it. TiN, HfN, TaC and NbC, which were checked for their high values, were 4 to 9 times as high as published lattice parts.", "The heat capacity is 1.49 MJ/(m³ K). In displacements as large as classical thermal motion's, the cubic forces are 29% of the harmonic ones. The strongest bonds set that figure, which says little of a loosely held atom. Over all the modes, most of which carry little heat, the phonons' widths are on average 15.8% of their frequencies, and would be 10.2% without four-phonon scattering. Four-phonon collisions make 27% of the scattering of those that carry the heat.", "Half of the heat is carried by phonons below 42 cm⁻¹, and nine tenths below 121, in a spectrum that reaches 200. Half is carried by free paths of over 1.6 nm, in modes that hold 3.4% of the heat capacity. Half is carried by phonons that are faster than 1.4 km/s, and half by those that live longer than 1.3 ps. These medians follow whichever modes still carry the heat, so more scattering can raise them.", "By frequency, in steps of 20 cm⁻¹ from zero, the shares of the heat are 15, 29, 22, 18, 4, 2, 1, 2 and 4%, with 3% above 180. By branch, counted from the lowest at each wavevector, the first 6 carry 11, 11, 12, 6, 8 and 12%, and the other 27 together 40%.", "These are the 8 modes with the largest shares of the heat on this mesh of 729 wavevectors, each with its number of equivalent wavevectors, its frequency, speed and lifetime, and their joint share: branch 3 at q = (0, 0, 1/3), ×2, 5 cm⁻¹, 2.6 km/s, 190 ps, 4.2%; branch 6 at q = (1/9, 0, 1/3), ×6, 38 cm⁻¹, 3.2 km/s, 2.2 ps, 2.2%; branch 6 at q = (1/9, 0, 2/3), ×6, 38 cm⁻¹, 3.1 km/s, 2.4 ps, 2.1%; branch 6 at q = (1/9, 0, 0), ×6, 39 cm⁻¹, 3.2 km/s, 1.9 ps, 2.0%; branch 7 at q = (0, 1/9, 1/3), ×6, 40 cm⁻¹, 2.9 km/s, 2.2 ps, 1.9%; branch 6 at q = (1/9, 0, 1), ×6, 38 cm⁻¹, 3.0 km/s, 2.4 ps, 1.6%; branch 7 at q = (1/9, 0, 4/3), ×6, 40 cm⁻¹, 2.7 km/s, 3.2 ps, 1.5%; branch 2 at q = (0, 1/9, 1/3), ×6, 19 cm⁻¹, 2.0 km/s, 3.5 ps, 1.3%. The modes nearest Γ also stand for the longer waves that the mesh misses, so their shares, and those of the lowest frequencies, depend on the mesh. The four-phonon rates are sampled at random, so the lifetime and share of a mode that is scattered mostly that way can be far off.", "It would be 20% higher without four-phonon scattering, the same with one isotope of each element, and the same by relaxation times, which treat every collision as resisting the flow. Tunnelling between modes gives 54% of it, or 0.30 W/(m K), which is left out of the shares of the heat above. Our own correction for the longest sound waves, which phono3py's mesh samples poorly, has taken 6% off the conductivity. In grains of 100 nm, whose walls scatter every phonon, it is 0.55 W/(m K), or 98% as much. That includes 0.30 W/(m K) of tunnelling, which was calculated again with the walls' scattering added to the modes' widths. Of the heat in those grains, tunnelling aside, half is carried below 44 cm⁻¹ and nine tenths below 132, and the lowest three branches carry 34%. Tunnelling isn't calculated again for the mean values without four-phonon scattering and with one isotope of each element, but is held at 0.30 W/(m K).", "By the fitted force constants, the lowest optical mode at Γ is 24 cm⁻¹, moving the atoms mostly perpendicular to c, with 53% of its kinetic energy on Te (29% on Te2), 27% on As (15% on As2 and 12% on As1) and 20% on Ge (18% on Ge1); and the lowest mode of the waves that double the cell, at q = (0, 0, 3/2), is 9 cm⁻¹, moving the atoms mostly perpendicular to c, with 62% of its kinetic energy on Te (15% on Te6 and 14% on Te1), 26% on As (13% on As1 and 13% on As2) and 12% on Ge. Under 40 cm⁻¹ the fit can be off by tens of cm⁻¹, and can hide a weak instability. A mode can be low because its atoms are heavy, so these shares needn't show which atom is held most loosely.", "At 600 K its phonons are strongly damped. Heat then also shifts their frequencies, which is left out, and can change the value by a third or more.", "Its harmonic spectrum, by frozen waves, leaves it unsettled whether any mode is imaginary. The lowest came out at 23i cm⁻¹ at q = (0, 1/2, 1).", "The remaining notes are on the crystal's structure and ground state.", "Spin–orbit coupling takes the ground state's density of states at the Fermi level from 0.08 to 0.05 per eV per atom."]}, "run_times": {"this_property": ["Drawing of randomly displaced supercells: 2 s on 4 vCPUs (AMD EPYC).", "r²SCAN+rVV10 single point, 132 runs: from 21 s (33 atoms, 32 k-points) to 85 s (55 atoms, 36 k-points) on 16 vCPUs (AMD EPYC), summing to 90 min.", "phono3py and FourPhonon, phonon Boltzmann transport with three-phonon scattering and randomly sampled four-phonon processes, after a fit of force constants to given forces (11 atoms, 729 three-phonon q-points): 4.6 min on 16 vCPUs (AMD EPYC).", "Together these used 25 vCPU-hours."]}}